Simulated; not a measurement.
{"formula": "MgNb2O6", "space_group": "Pbcn", "property": "point defect", "of": {"defect": "Nb on Mg's site"}, "method": {"name": "HSE06 supercell at one k-point, with the atoms relaxed from where r²SCAN left them after a search in PBEsol, and corrected for its size, with r²SCAN's changes of energy in a larger supercell of 288 atoms", "program": "VASP 6.6.1, with our DFT code for the band gap and the permittivities, and pydefect 0.10.1 for the correction", "known_error": "This sort of defect wasn't checked systematically, but donors' levels deeper than 0.1 eV were 0.3 eV from measured ones on average, and anion vacancies' 0.5 eV; those tests had no larger supercell and no relaxation in the hybrid."}, "notes": ["Charges from +3 to −3 were calculated, in a supercell of 144 atoms whose images lie 11.4 Å apart. There, at one mean-value k-point, away from Γ, VASP relaxed 47 defect structures with PBEsol, and then, with r²SCAN, the best at each charge that the defect held. A relaxation stops, often at its first step in the second functional, once it is predicted to gain under 4 meV more in the first or 8 meV in the second, and that gain is counted. One that runs out of steps may have up to 50 meV left. The size correction (after Kumagai and Oba) uses a static permittivity of 14 to 32 by axis.", "Where Nb has a partly filled d or f shell, its levels are less sure, since its starting structures and spins come from semilocal functionals, and a hybrid too can misplace such a shell.", "Each charge's spin was chosen at a k-point that splits degenerate levels, and in PBEsol unless another came close there, so a higher one may be the true one. Only the nearest neighbours are listed, so longer bonds may be left out.", "The remaining notes are on the crystal's structure and ground state.", "In a wide-gap oxide of Ti, V, Nb, Ta, Mo or W, the gap in r²SCAN is typically 0 to 15% below the measured edge of absorption, by our tests."], "caution": "Some of these results are doubtful; see the notes after them.", "structure": {"cell": {"a": 14.218, "b": 5.716, "c": 5.028}, "sites": [["Mg", "4c", 0, 0.1655, 0.25], ["Nb", "8d", 0.1597, 0.3161, 0.748], ["O", "8d", 0.0793, 0.1154, 0.5904], ["O", "8d", 0.0958, 0.3948, 0.0714], ["O", "8d", 0.2444, 0.375, 0.4202]], "relaxed_in": "r²SCAN", "starting_structure": "a measured one from the Crystallography Open Database"}, "values": {"host_band_gap_eV": 5.31, "stable_charges": [3, 2, 1, 0, -1, -3], "further_charges_may_be_stable": true, "transition_levels": [{"charges": "+3/+2", "above_valence_band_eV": 3.43, "below_conduction_band_eV": 1.87}, {"charges": "+2/+1", "above_valence_band_eV": 3.97, "below_conduction_band_eV": 1.34}, {"charges": "+1/0", "above_valence_band_eV": 4.33, "below_conduction_band_eV": 0.98}, {"charges": "0/-1", "above_valence_band_eV": 4.49, "below_conduction_band_eV": 0.82}, {"charges": "-1/-3", "above_valence_band_eV": 4.52, "below_conduction_band_eV": 0.79}], "capture_of_a_carrier": {"charge_before": 2, "captures": "hole", "zero_phonon_line_eV": 3.43, "relaxation_energy_eV": 0.84, "mean_phonon_energy_meV": 92, "huang_rhys_factor": 9.1, "classical_barrier_to_nonradiative_capture_eV": 2.0, "emission_peak_if_radiative_eV": 2.59, "emission_width_at_300_K_eV": 0.67}}, "ground_state": {"method": "r²SCAN", "program": "our DFT code", "energy_above_hull_meV_per_atom": 0, "magnetic_order": "none"}, "notes_on_the_results": {"notes": ["VASP then relaxed the perfect cell and seven of the defect's structures in HSE06, on the same lattice. The perfect cell's atoms moved by up to 0.03 Å, which gained 0.37 eV, and the defect's structures were given the same moves beforehand. The valence-band top is the perfect cell's highest level, moved by r²SCAN's step from its k-point to the true top. The gap of 5.31 eV is HSE06's by our DFT code on r²SCAN's structure, plus the 0.11 eV by which relaxing widened it at the cell's k-point.", "With r²SCAN, VASP also relaxed the states that are stable or nearly so in a larger supercell, of 288 atoms whose images lie 15.2 Å apart, and corrected them likewise. That changed their energies by +0.13 eV at +3, +0.07 eV at +2, 0.00 eV at +1, −0.01 eV at 0, +0.01 eV at −1, +0.17 eV at −2 and +0.19 eV at −3. HSE06 wasn't run in that cell, and its energies at those charges are given the same changes.", "As the Fermi level rises through the gap, the defect's charge goes from +3 to +2, then +1, then 0, then −1, then −3. (+3/+2) lies 3.43 eV above the valence-band top and 1.87 eV below the conduction-band bottom. (+2/+1) lies 3.97 eV above the valence-band top and 1.34 eV below the conduction-band bottom. (+1/0) lies 4.33 eV above the valence-band top and 0.98 eV below the conduction-band bottom. (0/−1) lies 4.49 eV above the valence-band top and 0.82 eV below the conduction-band bottom. (−1/−3) lies 4.52 eV above the valence-band top and 0.79 eV below the conduction-band bottom. It takes more than one electron at once, but there the charge −2 lies 0.09 eV higher, so near that a negative U isn't shown.", "Counting from the valence-band top, the study from r²SCAN's energies, in HSE06's gap of 5.20 eV on r²SCAN's structure, has (+3/+2) at 3.50 eV; (+2/+1) at 3.93 eV; (+1/0) at 4.27 eV; (0/−1) at 4.56 eV; (−1/−3) at 4.62 eV.", "At a charge of +3, it has 6 O at 1.92 to 2.11 Å, where Mg had 6 O at 2.08 to 2.13 Å. At a charge of +2, with one unpaired electron and 75% of the atoms' spin on one Nb, it has 6 O at 2.01 to 2.10 Å, where Mg had 6 O at 2.08 to 2.13 Å. At a charge of +1, with two unpaired electrons and 72% of the atoms' spin on one Nb, it has 6 O at 2.08 to 2.12 Å, where Mg had 6 O at 2.08 to 2.13 Å. At a charge of 0, with three unpaired electrons and 75% of the atoms' spin on two Nb, it has 6 O at 2.02 to 2.13 Å, where Mg had 6 O at 2.08 to 2.13 Å. At a charge of −1, with two unpaired electrons and 78% of the atoms' spin on three Nb, it has 6 O at 2.02 to 2.13 Å, where Mg had 6 O at 2.08 to 2.13 Å.", "The defect's own relaxation in HSE06 gained 0.07 eV at +3, 0.03 eV at +2, 0.08 eV at +1, 0.27 eV at 0, 0.30 eV at −1, 0.55 eV at −2 and 0.37 eV at −3.", "At a charge of +2 the defect can capture a hole from the valence-band top, which frees 3.43 eV. The atoms then move, by 1.4 amu^½ Å in mass-weighted distance, and give 0.84 eV to phonons, so the emission peaks at 2.59 eV. Of that relaxation, 0.32 eV is the correction for the cell's size, mostly for the ions' polarisation beyond it. The motion and its forces are only those within the cell. By the forces that set off that motion, the phonons' mean energy is 92 meV, and so the Huang–Rhys factor is 9.1. That makes the band 0.65 eV wide at half its height in the cold, and 0.67 eV at 300 K. The two states' parabolas cross 2.0 eV up, which is the classical barrier to capture without light. Any error in HSE06's gap passes into these energies. Stiff modes rule the phonons' mean energy, so the Huang–Rhys factor is a lower bound. This isn't the light of a transition within Nb's own d or f shells, which wasn't calculated. In our one test, HSE06 put the emission of C in GaN 0.6 eV too low.", "The charge 0 is stable by only 0.08 eV, which is within this method's error, so it may not be stable at all. In the study in r²SCAN, the last electron at a charge of −1 and −3 is bound hardly more deeply, if at all, than one that traps itself in the perfect crystal, which gains 0.65 eV with its self-interaction avoided. So it may belong or pass to the host, and those charges may not be stable. In such a compound of Nb, HSE06's gap may be too wide as well as too narrow, and the levels' depths err with it."]}, "run_times": {"this_property": ["Our DFT code, r²SCAN single point (36 atoms, 24 k-points): 10 s on 4 vCPUs (AMD EPYC 9R45).", "Our DFT code, HSE06 single point with band energies (36 atoms, 18 k-points, bands at 6 k-points): 3.7 min on 16 vCPUs (AMD EPYC).", "Our DFT code, r²SCAN single point with band energies (36 atoms, 50 k-points, bands at 4 k-points): 7 s on 16 vCPUs (AMD EPYC).", "Our DFT code, r²SCAN DFPT Γ-point phonons, permittivity and Born charges with their ground state (36 atoms, 24 k-points, further k-points of its own for the field's response): 1.8 min on 16 vCPUs (Intel Xeon).", "pydefect, finite-size charge corrections, 65 runs: 2 to 4 s each on 4 vCPUs, summing to 3.0 min.", "Its runs, timed or not, include those on the perfect crystal, and the semilocal search for the defect's structures."]}}